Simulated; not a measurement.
{"material": "amorphous Zr₅₉Hf₃₁Nb₁₀ oxide", "family": "amorphous high-κ oxides", "design": {"base": "Zr", "second": "Hf", "second_percent": 31, "third": "Nb", "third_percent": 10, "fourth": null, "fourth_percent": 0, "nitrogen": 0}, "nominal_atomic_percent": {"Hf": 10.16, "Nb": 3.28, "O": 67.21, "Zr": 19.34}, "method": "One cell of this glass, which learned potentials quenched from the melt and DFT then relaxed. One cell's values scatter about the glass's. Springs kept the hot anions from pairing. So fast a quench leaves more disorder than a real glass has, and the composition may really crystallise or unmix. VASP then calculated the cells in r²SCAN+rVV10 at one k-point, without spin. A cell counts as relaxed if no force is over 0.15 eV/Å. A learned potential proposes how the ions follow a strain or a field, and directions in which it slides are pinned. That can leave one cell's modulus a fifth too high. The moduli are Voigt's averages, an upper bound. Neighbours are counted within 1.32 times the cation's usual distance to its three nearest anions, and their means are over the cations. The mean bond length averages each kind of bond's median. The formation energy is from the elements' crystals and molecules, whose runs had their own cutoff and k-meshes, with no correction. The electrons' responses are plain r²SCAN's. The spectrum is of independent electrons on a finer mesh, with the empty bands raised by HSE06's shift. Tauc's line is fitted where α is 30,000 to 200,000 per cm, and no gap is given where it ends well below the cells' lowest transitions. The index is at 633 nm, from ε∞ in a finite field, with that spectrum's dispersion.", "check_against_measurements": {"summary": "Against measurements on dense films and bulk glasses of oxides and oxynitrides, this method's mean error, and its root-mean-square error in a change, were: density 1% low and 5% (45 cases); Young's modulus 18% low and 21% (29 cases); index 1% high and 3% (34 cases); dielectric constant κ 3% low and 37% (76 cases); Tauc gap 13% low and 23% (31 cases, and 1 with no value). Over amorphous materials of all sorts, they were 1% high and 2% for 50 bond lengths, and 1% high and 13% for 53 coordination numbers. No formation energy or thermal conductivity was compared.", "properties": {"density": {"bar": "met", "least_change_taken_as_resolved": "12%"}, "Young's modulus": {"bar": "missed, with an error in a change of 21% (23% among films), against a bar of 11% and 64% for predicting no change", "least_change_taken_as_resolved": "26%"}, "refractive index": {"bar": "missed, with an error in a change of 4.1% among films, against a bar of 3.5% and 19% for predicting no change", "least_change_taken_as_resolved": "7%"}, "dielectric constant κ": {"bar": "missed, with an error in a change of 37% (45% among films), against a bar of 15% and 90% for predicting no change", "least_change_taken_as_resolved": "57%"}, "Tauc gap": {"bar": "missed, with an error in a change of 23%, against a bar of 9% and 39% for predicting no change", "least_change_taken_as_resolved": "26%"}, "mean bond length": {"bar": "missed, with an error in a change of 2.7% among films, against a bar of 2% and 22% for predicting no change", "least_change_taken_as_resolved": "4%"}, "mean coordination number": {"bar": "missed, with an error in a change of 13% (15% among films), against a bar of 10% and 69% for predicting no change", "least_change_taken_as_resolved": "17%"}}}, "known_limit": "In the comparison with measurements, five of nine films with much La or Zr had a calculated κ of 1.6 to 1.8 times the measured one, though two of LaLuO₃ had a third too little. So a rise in κ that comes from adding either may not be real.", "atoms_in_the_cell": {"Hf": 10, "Nb": 4, "O": 70, "Zr": 20}, "density_g_per_cm3": 6.566, "youngs_modulus_gpa": 124.305, "mean_coordination": 6.471, "mean_bond_length_angstrom": 2.114, "formation_energy_ev_per_atom": -3.575, "static_dielectric_constant": 23.698, "refractive_index": 2.181, "tauc_gap_ev": 4.475, "bulk_modulus_gpa": 129.012, "shear_modulus_gpa": 46.403, "electronic_dielectric_constant": 4.587, "hse06_gap_between_levels_at_gamma_ev": 4.442, "failures": [], "structure_from_the_learned_potential": {"cubic_cell_side_angstrom": 10.892, "positions_angstrom": {"Hf": [[6.506, 8.946, 10.196], [10.236, 0.328, 6.689], [9.385, 5.955, 6.181], [1.389, 3.841, 2.563], [6.747, 5.555, 10.717], [3.403, 10.299, 8.573], [6.286, 5.586, 6.325], [0.456, 0.775, 2.205], [2.775, 9.363, 2.173], [1.383, 7.677, 7.735]], "Nb": [[4.444, 3.267, 4.728], [8.32, 0.243, 0.659], [8.974, 3.458, 8.376], [7.359, 9.108, 5.826]], "O": [[8.329, 4.489, 9.922], [5.611, 9.539, 4.809], [2.215, 7.916, 0.727], [1.333, 3.249, 7.665], [7.217, 9.122, 1.102], [1.775, 0.574, 9.354], [3.136, 3.534, 9.368], [5.613, 4.757, 1.543], [3.652, 10.598, 6.506], [6.188, 2.715, 3.5], [5.684, 3.994, 9.986], [4.852, 1.008, 8.437], [4.708, 5.224, 7.385], [5.461, 7.166, 10.589], [2.847, 3.612, 5.635], [9.221, 9.848, 5.65], [6.969, 0.607, 2.242], [6.262, 6.77, 2.963], [8.355, 7.72, 6.838], [10.698, 7.904, 10.283], [8.549, 3.354, 2.825], [4.859, 1.922, 0.53], [9.897, 1.678, 8.081], [1.114, 8.087, 3.082], [8.018, 2.071, 0.228], [5.97, 7.51, 6.109], [1.064, 10.037, 1.094], [10.657, 9.525, 7.997], [3.499, 5.717, 0.575], [2.612, 0.564, 2.494], [5.334, 4.953, 4.469], [6.579, 10.005, 7.335], [4.277, 1.274, 4.501], [9.326, 0.187, 2.575], [4.501, 9.429, 10.004], [10.455, 6.684, 7.864], [8.084, 5.395, 1.345], [10.731, 2.654, 1.88], [10.431, 3.417, 9.879], [2.01, 3.03, 0.662], [1.761, 8.37, 5.932], [1.957, 8.984, 9.293], [0.517, 10.51, 3.927], [3.598, 3.515, 2.777], [9.751, 1.781, 5.206], [2.128, 5.751, 2.786], [1.641, 5.911, 6.543], [7.647, 7.28, 9.646], [10.326, 7.184, 4.88], [2.35, 6.257, 8.966], [9.943, 4.072, 6.756], [3.565, 6.824, 4.617], [0.48, 4.625, 4.401], [4.241, 7.915, 2.194], [3.123, 9.509, 4.146], [1.34, 2.173, 3.891], [1.173, 0.952, 6.288], [10.239, 0.689, 0.258], [7.437, 2.436, 8.225], [4.753, 10.191, 2.005], [5.496, 2.792, 6.207], [8.87, 9.782, 10.012], [7.184, 0.611, 5.262], [9.701, 8.112, 2.002], [7.881, 8.74, 3.95], [6.721, 0.112, 10.33], [0.012, 5.157, 1.361], [3.657, 8.303, 7.764], [7.848, 5.106, 7.493], [7.901, 5.403, 4.888]], "Zr": [[5.511, 0.723, 6.375], [0.243, 10.014, 10.104], [2.845, 4.699, 7.66], [10.043, 8.916, 3.765], [8.143, 1.556, 3.768], [0.372, 7.171, 1.288], [9.39, 3.839, 0.84], [9.252, 8.018, 8.77], [7.099, 4.752, 3.09], [2.34, 0.358, 4.705], [4.24, 6.021, 2.662], [6.141, 8.761, 2.793], [1.337, 2.545, 9.573], [4.004, 8.446, 5.745], [3.461, 7.428, 10.192], [3.93, 3.798, 0.376], [0.565, 3.036, 5.697], [6.139, 1.964, 9.713], [1.491, 6.592, 4.583], [4.956, 1.209, 2.382]]}}, "structure_relaxed_by_dft": {"cubic_cell_side_angstrom": 10.886, "positions_angstrom": {"Hf": [[6.502, 8.95, 10.163], [10.235, 0.321, 6.68], [9.412, 5.928, 6.174], [1.377, 3.836, 2.563], [6.749, 5.567, 10.705], [3.399, 10.296, 8.567], [6.305, 5.588, 6.314], [0.454, 0.776, 2.211], [2.771, 9.356, 2.171], [1.377, 7.661, 7.735]], "Nb": [[4.448, 3.274, 4.735], [8.301, 0.238, 0.66], [8.968, 3.448, 8.381], [7.352, 9.079, 5.835]], "O": [[8.322, 4.489, 9.92], [5.608, 9.558, 4.837], [2.194, 7.918, 0.726], [1.341, 3.234, 7.662], [7.203, 9.131, 1.092], [1.781, 0.564, 9.355], [3.138, 3.536, 9.365], [5.603, 4.77, 1.547], [3.653, 10.578, 6.505], [6.174, 2.725, 3.509], [5.678, 4.009, 9.981], [4.847, 0.996, 8.425], [4.706, 5.208, 7.339], [5.463, 7.172, 10.561], [2.838, 3.624, 5.623], [9.225, 9.805, 5.673], [6.957, 0.618, 2.247], [6.259, 6.785, 2.976], [8.337, 7.662, 6.821], [10.685, 7.903, 10.268], [8.536, 3.348, 2.811], [4.848, 1.933, 0.535], [9.897, 1.652, 8.083], [1.112, 8.09, 3.076], [8.006, 2.068, 0.23], [5.955, 7.508, 6.093], [1.07, 10.044, 1.089], [10.663, 9.512, 7.995], [3.491, 5.729, 0.574], [2.612, 0.562, 2.495], [5.341, 4.957, 4.477], [6.628, 9.995, 7.357], [4.27, 1.279, 4.512], [9.318, 0.185, 2.577], [4.496, 9.435, 10.002], [10.447, 6.67, 7.867], [8.076, 5.404, 1.347], [10.714, 2.646, 1.876], [10.422, 3.408, 9.864], [2.004, 3.031, 0.666], [1.763, 8.365, 5.931], [1.959, 8.965, 9.288], [0.518, 10.501, 3.933], [3.594, 3.503, 2.781], [9.76, 1.774, 5.204], [2.129, 5.739, 2.78], [1.623, 5.902, 6.53], [7.646, 7.265, 9.638], [10.323, 7.175, 4.87], [2.361, 6.254, 8.952], [9.951, 4.049, 6.769], [3.565, 6.822, 4.604], [0.462, 4.619, 4.394], [4.248, 7.925, 2.15], [3.131, 9.499, 4.14], [1.34, 2.162, 3.875], [1.183, 0.94, 6.299], [10.211, 0.667, 0.261], [7.431, 2.422, 8.227], [4.748, 10.204, 2.018], [5.497, 2.781, 6.212], [8.822, 9.766, 9.985], [7.202, 0.626, 5.277], [9.687, 8.111, 2.0], [7.867, 8.77, 3.949], [6.703, 0.119, 10.322], [0.013, 5.151, 1.352], [3.671, 8.294, 7.768], [7.858, 5.08, 7.487], [7.911, 5.39, 4.888]], "Zr": [[5.52, 0.716, 6.365], [0.25, 10.006, 10.087], [2.842, 4.691, 7.652], [10.035, 8.914, 3.769], [8.138, 1.559, 3.762], [0.36, 7.169, 1.272], [9.38, 3.843, 0.839], [9.24, 8.017, 8.75], [7.098, 4.766, 3.087], [2.343, 0.35, 4.71], [4.239, 6.038, 2.662], [6.137, 8.783, 2.786], [1.341, 2.536, 9.576], [3.993, 8.442, 5.748], [3.458, 7.439, 10.188], [3.93, 3.815, 0.38], [0.572, 3.028, 5.695], [6.121, 1.966, 9.713], [1.489, 6.589, 4.568], [4.929, 1.232, 2.391]]}}, "run_times": ["melt and quench on the learned potential PET-MAD-S 1.6 (with VASP's single points, to correct its pressure), 6 runs (100 to 104 atoms): 7,300 to 7,951 s each on 4 vCPUs (AMD EPYC).", "r²SCAN+rVV10 relaxation in VASP, 6 runs (100 to 104 atoms): 405 to 1,058 s each on 16 vCPUs (AMD EPYC, Intel Xeon).", "r²SCAN response to a field in VASP, 4 runs (100 to 104 atoms): 2,200 to 3,147 s each on 16 vCPUs (AMD EPYC).", "r²SCAN+rVV10 force constants in VASP, 4 runs (100 to 104 atoms): 587 to 880 s each on 16 vCPUs (AMD EPYC, Intel Xeon).", "r²SCAN+rVV10 elastic constants in VASP, 6 runs (100 to 104 atoms): 983 to 1,714 s each on 16 vCPUs (AMD EPYC, Intel Xeon).", "HSE06 levels in VASP, 4 runs (100 to 104 atoms): 319 to 620 s each on 16 vCPUs (AMD EPYC).", "r²SCAN optical spectrum in VASP, 4 runs (100 to 104 atoms): 980 to 1,721 s each on 16 vCPUs (AMD EPYC)."]}